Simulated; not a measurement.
{"formula": "NbRu", "space_group": "P4/mmm", "property": "phonon-limited electrical resistivity", "method": {"name": "An attempt at harmonic phonons and their coupling to each spin's electrons by linear response in PBEsol, without spin–orbit coupling", "program": "dft", "known_error": "It leaves out magnons and disorder of the spins, and in our tests it gave 0.24 to 0.79 times the measured resistivities of seven magnets that are ordered at 300 K, and Fe's current a polarisation of 21%, against 77% measured in a film (arXiv:2412.20531)."}, "notes": ["It's in PBEsol since we don't run r²SCAN's linear response on magnets."], "caution": "The crystal's structure or ground state is in some doubt; see the notes after the results.", "structure": {"cell": {"a": 3.22, "c": 3.05}, "sites": [["Nb", "1a", 0, 0, 0], ["Ru", "1d", 0.5, 0.5, 0.5]], "relaxed_in": "r²SCAN", "starting_structure": "a calculated one from the Materials Project"}, "values": {"resistivity_300K_microohm_cm": null}, "ground_state": {"method": "r²SCAN", "program": "dft", "energy_above_hull_meV_per_atom": 94, "magnetic_order": "ferromagnetic"}, "notes_on_the_results": {"notes": ["No value is given. PBEsol loses its moments, so the response would be of another state than the ground state's. Either state may be the real one.", "The remaining notes are on the crystal's structure and ground state.", "The crystal's relaxation began in space group Pm-3m with 2 atoms in the primitive cell, and didn't keep that symmetry.", "The crystal lies 94 meV per atom above another structure of this formula, one built by analogy with a form of Nb₅VRu₆, in space group Immm.", "DFT often gives a metal weak moments that the real one lacks, so this one's may not be real.", "The ground state leaves out spin–orbit coupling, which is strong on Ru, and can change or remove the moments, and with them the order and any gap."]}, "run_times": {"this_property": ["PBEsol single point, 3 runs (8 atoms): from 9 s (72 k-points, spin-polarised) to 29 s (726 k-points, spin-polarised) on 4 vCPUs (Intel Xeon), summing to 55 s.", "PBEsol relaxation (8 atoms, 288 k-points, 6 steps): 24 s on 4 vCPUs (Intel Xeon).", "Together these used 5.3 vCPU-minutes."]}}